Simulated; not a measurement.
{"formula": "Ba3NSe", "space_group": "C2/c", "property": "orbital make-up of the electronic states", "method": {"name": "r²SCAN+rVV10, with Löwdin's projections of the states", "program": "our DFT code", "known_error": "In our tests on 61 crystals, our DFT code and VASP agreed within 0.05 eV on a centre and 1 point on a share nine times in ten, but another choice of orbitals often changes a share by 10 to 60% of itself, and typically moves a centre by 0.1 eV, or by 0.3 for an early metal's d and 0.7 for a metal's p."}, "notes": ["Our DFT code projects the states on free atoms' orbitals, made orthogonal by Löwdin's method, and our own script averages over energy, so counts and shares are approximate.", "A shell's centre is the mean energy of the middle 80% of its filled states, over all its element's atoms, and its marks are the means around their 10% and 90% points. Its count includes its share of the bonds, so a formally empty shell has one too.", "What a shell has below the lowest energy that is counted, as in the 2s bands of N, O and F, is left out, so its count can be short.", "Energies are from the Fermi level, and states are counted down to −12 eV, or −17 for Ba 5p. A shell may have gaps between its marks, so its centre is a mean and needn't be a level. Weight in a distant band can pull a mark far out, and the centre too.", "Densities of states are of both spins, and are converged to about 5%, except beside narrow peaks and in dips. Those at the Fermi level are averaged over about 0.1 eV, so beside a steep edge they take in its tail.", "The rest of the states lies in shells that aren't named, such as most elements' outer s, or in no orbital, as between the atoms. Most metals' empty p shells aren't projected on, so their neighbours' counts and shares take in part of that weight.", "The empty d shell of Ba is projected on for the shares, and not for the counts.", "The d shell of Ba is wide enough to take in part of the neighbours' states, so its weight at the Fermi level can be too high.", "These states are calculated without spin–orbit coupling, which would split Ba 5p and Se 4p."], "caution": "The crystal's structure or ground state is in some doubt; see the notes after the results.", "structure": {"cell": {"a": 15.347, "b": 12.457, "c": 7.583, "beta": 98.56}, "sites": [["Ba", "8f", 0.1318, 0.0832, 0.1263], ["Ba", "8f", 0.1447, 0.24, 0.5934], ["Ba", "8f", 0.164, 0.4466, 0.1657], ["N", "8f", 0.2374, 0.0777, 0.5253], ["Se", "4e", 0, 0.2934, 0.25], ["Se", "4e", 0, 0.9072, 0.25]], "relaxed_in": "r²SCAN+rVV10", "starting_structure": "a calculated one from the Alexandria database"}, "values": {"filled_shells": {"Ba 5p": {"electrons_per_atom": 6.0, "centre_eV": -13.94, "lower_mark_eV": -14.8, "upper_mark_eV": -12.9}, "N 2p": {"electrons_per_atom": 4.7, "centre_eV": -1.73, "lower_mark_eV": -2.1, "upper_mark_eV": -1.4}, "Se 4p": {"electrons_per_atom": 5.3, "centre_eV": -3.16, "lower_mark_eV": -3.5, "upper_mark_eV": -2.5}}, "states_at_the_fermi_level_per_eV_per_atom": 0.041, "mean_states_per_eV_per_atom_in_ranges_from_the_fermi_level": {"−1.5 to 0 eV": 0.26, "−0.3 to 0 eV": 0.27, "0 to 0.3 eV": 0.089, "0 to 1.5 eV": 0.61}, "shares_at_the_fermi_level_percent": {"Ba 5d": 55, "Se 4p": 4, "N 2p": 3, "the rest": 39}, "states_at_the_fermi_level_per_eV_per_atom_of_its_element": {"Ba 5d": 0.037, "N 2p": 0.006, "Se 4p": 0.008}}, "ground_state": {"method": "r²SCAN+rVV10", "program": "our DFT code", "energy_above_hull_meV_per_atom": 110, "magnetic_order": "none"}, "notes_on_the_results": {"notes": ["Within 1.5 eV of the Fermi level the density of states, per eV and atom and averaged over about 0.1 eV, is highest (1.43) at the lower end of that range. Unaveraged, it is under 0.002, as in a gap or a very light band, from about −1.27 to −1.07 eV.", "The remaining notes are on the crystal's structure and ground state.", "The ground state's bands, in r²SCAN+rVV10, touch or overlap only slightly, and that functional can close a real gap."]}, "run_times": {"this_property": ["Our DFT code, r²SCAN+rVV10 single point with density of states, 2 runs (20 atoms, 36 k-points, 441-point k-mesh for the density of states): 85 to 91 s each on 16 vCPUs (AMD EPYC).", "Of these, the runs added for the analysis of the shells (methods run: r²SCAN+rVV10) used 24 vCPU-minutes.", "Of these, the runs added for the analysis of the Fermi level (methods run: r²SCAN+rVV10) used 23 vCPU-minutes.", "A calculation may also rest on runs that weren't added for it."]}}